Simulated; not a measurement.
{"material": "amorphous Mg₀.₆Hf₀.₄O₁.₄ on InGaAs₂", "family": "amorphous insulators on silicon, germanium and other cubic channels", "design": {"channel": "InGaAs2", "host": "Mg", "guest": "Hf", "share": 0.4, "nitrogen": 0}, "what": "one cell of amorphous Mg₀.₆Hf₀.₄O₁.₄", "formula": "Hf19Mg28O66", "method": "Quenched from the melt with the learned potential PET-MAD, which also gave the vibrations, and relaxed with its cell in r²SCAN (our DFT code). The gap with vibrations is from one snapshot, so its difference from the gap at rest is noisy. A gap is at Γ. It passes over one filled level for every 20 anions, and up to as many empty ones that are spread over fewer than ten atoms. The optical permittivity is from r²SCAN in VASP.", "check_against_measurements": {"summary": "This method failed its check, against internal photoemission from one group on 12 channels and photoemission from seven groups on silicon. Between channels, a change in the insulator's conduction edge over the channel's valence edge was 0.68 eV off (root mean square), where 0.5 was allowed and predicting no change gives 0.70. A change of insulator was 0.69 eV off for electrons, against 0.64, and 0.87 for holes, against 0.92. Without silica, both were about twice as far off as predicting no change. Against internal photoemission, the conduction edges of insulators other than silica lay 0.5 eV too low on silicon, on average, and 0.5 eV too high on germanium. Barriers for holes were 0.7 eV too high on average, and Al₂O₃'s and HfO₂'s on silicon 0.9 to 2.3 eV too high. Nine of the alloy channels weren't compared, SiGe among them. The channel's gap, which the barrier for electrons subtracts, is unchecked, as are the density, the permittivity and the bonds.", "properties": {}}, "caveats": ["By our own rule, a cell is partly crystallised if its cations' strongest Bragg peak is over half a perfect crystal's. Glassy ones have 0.15 to 0.4 of it, and some lie between.", "The hybrid's gaps of these glasses can miss those of real films by about 2 eV either way. Silica's is 9.9 eV against a measured 8.9 (Afanas'ev and Stesmans, 2000)."], "quench_ps": 14.7, "partly_crystallised": false, "density_g_cm3": 6.168, "optical_permittivity_zz": 3.442, "gap_ev": {"r2scan": 4.409, "hse06": 5.404, "dielectric_dependent_pbe0": 6.524, "dielectric_dependent_pbe0_with_vibrations": 6.208}, "cations": {"Hf": {"anions_around": 6.105, "median_bond_angstrom": 2.098}, "Mg": {"anions_around": 4.75, "median_bond_angstrom": 2.04}}, "largest_force_left_ev_angstrom": 0.016, "structure_from_learned_potential": {"lattice_angstrom": [[11.147, 0.0, 0.0], [0.0, 11.147, 0.0], [0.0, 0.0, 11.147]], "sites_fractional": [["O", 0.6084, 0.9224, 0.7377], ["O", 0.3138, 0.7938, 0.8571], ["Mg", 0.2971, 0.621, 0.8038], ["Mg", 0.793, 0.8981, 0.7795], ["Hf", 0.7378, 0.1255, 0.5693], ["O", 0.4939, 0.3657, 0.0448], ["O", 0.2754, 0.4384, 0.1887], ["Mg", 0.3086, 0.1502, 0.7628], ["Hf", 0.2214, 0.5138, 0.0333], ["O", 0.9424, 0.5215, 0.6516], ["Hf", 0.9388, 0.4171, 0.0234], ["O", 0.9876, 0.286, 0.7259], ["O", 0.7143, 0.5863, 0.0626], ["Hf", 0.0462, 0.7189, 0.0462], ["Hf", 0.4691, 0.1972, 0.4625], ["Hf", 0.8373, 0.6234, 0.5453], ["Mg", 0.9396, 0.9565, 0.0823], ["O", 0.1635, 0.1129, 0.8655], ["Hf", 0.3203, 0.4138, 0.5934], ["O", 0.6387, 0.3972, 0.8204], ["O", 0.6556, 0.5671, 0.5477], ["O", 0.3059, 0.2285, 0.5464], ["Mg", 0.3472, 0.0722, 0.2578], ["Mg", 0.669, 0.4181, 0.1274], ["O", 0.8406, 0.4032, 0.1632], ["O", 0.4239, 0.7734, 0.6684], ["O", 0.6493, 0.2273, 0.4133], ["Hf", 0.6665, 0.41, 0.4503], ["O", 0.0404, 0.5462, 0.1197], ["O", 0.3569, 0.9994, 0.6845], ["O", 0.0611, 0.8349, 0.7442], ["O", 0.7793, 0.0136, 0.1318], ["Mg", 0.3053, 0.8271, 0.0489], ["O", 0.1867, 0.6577, 0.6766], ["O", 0.2243, 0.6818, 0.0904], ["Mg", 0.9108, 0.3471, 0.3079], ["Mg", 0.6943, 0.836, 0.394], ["O", 0.8049, 0.7053, 0.3769], ["O", 0.1164, 0.3514, 0.0048], ["O", 0.1154, 0.8919, 0.012], ["O", 0.2009, 0.1124, 0.3563], ["O", 0.4926, 0.3735, 0.523], ["Hf", 0.0236, 0.0949, 0.3267], ["Mg", 0.121, 0.2844, 0.8404], ["O", 0.0824, 0.3333, 0.2837], ["O", 0.7405, 0.1573, 0.768], ["O", 0.8638, 0.1794, 0.304], ["Mg", 0.0062, 0.8973, 0.5657], ["Mg", 0.199, 0.8336, 0.3346], ["Mg", 0.259, 0.0358, 0.5131], ["Mg", 0.179, 0.0599, 0.0327], ["O", 0.632, 0.8126, 0.2269], ["Mg", 0.4736, 0.8782, 0.3112], ["O", 0.8716, 0.0095, 0.6232], ["O", 0.023, 0.9236, 0.3762], ["O", 0.7755, 0.3052, 0.5926], ["O", 0.1576, 0.4353, 0.5104], ["Hf", 0.6286, 0.913, 0.0756], ["Hf", 0.8043, 0.3299, 0.7792], ["O", 0.648, 0.238, 0.1462], ["Hf", 0.5086, 0.807, 0.8366], ["O", 0.8494, 0.4589, 0.4341], ["O", 0.4219, 0.0207, 0.4279], ["Mg", 0.5752, 0.0957, 0.789], ["O", 0.5327, 0.0362, 0.1931], ["O", 0.1292, 0.0143, 0.6312], ["O", 0.8644, 0.27, 0.9458], ["O", 0.9239, 0.7134, 0.9164], ["O", 0.2359, 0.8398, 0.5072], ["Mg", 0.4978, 0.9356, 0.5843], ["O", 0.4526, 0.2079, 0.8658], ["Hf", 0.7039, 0.1155, 0.2649], ["Mg", 0.4416, 0.4001, 0.2285], ["Mg", 0.9697, 0.7558, 0.3425], ["Mg", 0.1746, 0.6451, 0.5036], ["O", 0.8932, 0.986, 0.9074], ["O", 0.8173, 0.7154, 0.7116], ["Hf", 0.4891, 0.6447, 0.5655], ["Mg", 0.0536, 0.9719, 0.8493], ["O", 0.3179, 0.8943, 0.2243], ["Hf", 0.4655, 0.3959, 0.8558], ["O", 0.5388, 0.7946, 0.4641], ["Hf", 0.2421, 0.8523, 0.6884], ["O", 0.58, 0.6484, 0.8231], ["O", 0.7106, 0.0059, 0.4211], ["O", 0.4173, 0.2415, 0.2976], ["Hf", 0.4973, 0.1806, 0.0565], ["Mg", 0.7861, 0.1157, 0.9507], ["O", 0.4709, 0.8624, 0.0075], ["Hf", 0.0123, 0.6582, 0.756], ["O", 0.1198, 0.5901, 0.892], ["O", 0.6967, 0.8177, 0.9354], ["Mg", 0.9801, 0.3752, 0.5648], ["O", 0.9257, 0.783, 0.1639], ["O", 0.6114, 0.0684, 0.9643], ["O", 0.3645, 0.5261, 0.9339], ["O", 0.0518, 0.0899, 0.1498], ["Mg", 0.1335, 0.508, 0.2799], ["O", 0.4199, 0.5191, 0.7057], ["O", 0.3137, 0.1506, 0.0976], ["O", 0.3502, 0.5755, 0.4859], ["Mg", 0.0061, 0.1339, 0.6407], ["Mg", 0.7606, 0.6851, 0.2009], ["Hf", 0.7447, 0.6397, 0.8959], ["O", 0.1255, 0.6721, 0.3365], ["O", 0.0138, 0.2115, 0.4842], ["O", 0.5997, 0.4561, 0.2916], ["Mg", 0.1883, 0.2737, 0.1574], ["O", 0.9872, 0.7243, 0.5329], ["O", 0.8622, 0.4911, 0.8757], ["O", 0.2813, 0.3381, 0.7621], ["O", 0.5632, 0.1149, 0.6071], ["Mg", 0.1704, 0.2753, 0.4287]]}, "structure_after_r2scan": {"lattice_angstrom": [[11.169, 0.016, -0.122], [0.016, 11.224, 0.089], [-0.122, 0.089, 11.015]], "sites_fractional": [["O", 0.6076, 0.9255, 0.7403], ["O", 0.3122, 0.7925, 0.8568], ["Mg", 0.292, 0.6208, 0.8055], ["Mg", 0.7884, 0.8957, 0.785], ["Hf", 0.7386, 0.1272, 0.5742], ["O", 0.4895, 0.3615, 0.0479], ["O", 0.278, 0.4397, 0.197], ["Mg", 0.305, 0.1513, 0.761], ["Hf", 0.2221, 0.5163, 0.0385], ["O", 0.9535, 0.5237, 0.6465], ["Hf", 0.9436, 0.4111, 0.0268], ["O", 0.9815, 0.287, 0.7318], ["O", 0.7012, 0.585, 0.0547], ["Hf", 0.0445, 0.7164, 0.0478], ["Hf", 0.4707, 0.1971, 0.4586], ["Hf", 0.839, 0.6221, 0.5433], ["Mg", 0.9357, 0.9491, 0.0893], ["O", 0.1537, 0.1128, 0.8576], ["Hf", 0.3295, 0.4175, 0.5851], ["O", 0.6345, 0.3976, 0.828], ["O", 0.6612, 0.5618, 0.5494], ["O", 0.3093, 0.2307, 0.5403], ["Mg", 0.3494, 0.0675, 0.2557], ["Mg", 0.6687, 0.4145, 0.119], ["O", 0.8399, 0.411, 0.162], ["O", 0.4206, 0.7822, 0.6678], ["O", 0.6519, 0.2275, 0.4137], ["Hf", 0.667, 0.4106, 0.4482], ["O", 0.0432, 0.5441, 0.1192], ["O", 0.3584, 0.0029, 0.6873], ["O", 0.0612, 0.8398, 0.7433], ["O", 0.7773, 0.0067, 0.1394], ["Mg", 0.3022, 0.8282, 0.0473], ["O", 0.1867, 0.6638, 0.6716], ["O", 0.2246, 0.6827, 0.0924], ["Mg", 0.9099, 0.3472, 0.3073], ["Mg", 0.6972, 0.8356, 0.3951], ["O", 0.8033, 0.7008, 0.3735], ["O", 0.1237, 0.3514, 0.0053], ["O", 0.1131, 0.8911, 0.0142], ["O", 0.2021, 0.1188, 0.3495], ["O", 0.4952, 0.3718, 0.5177], ["Hf", 0.024, 0.0992, 0.3225], ["Mg", 0.1235, 0.2894, 0.8392], ["O", 0.0792, 0.3282, 0.2766], ["O", 0.7359, 0.1565, 0.7736], ["O", 0.8633, 0.1809, 0.3035], ["Mg", 0.0016, 0.9045, 0.5639], ["Mg", 0.1924, 0.8386, 0.3293], ["Mg", 0.2623, 0.0384, 0.5077], ["Mg", 0.171, 0.0633, 0.0311], ["O", 0.6257, 0.8062, 0.2294], ["Mg", 0.4702, 0.8693, 0.3186], ["O", 0.8752, 0.0157, 0.6316], ["O", 0.0213, 0.9271, 0.3701], ["O", 0.7753, 0.3074, 0.5976], ["O", 0.178, 0.4466, 0.4825], ["Hf", 0.6262, 0.9091, 0.078], ["Hf", 0.7993, 0.3256, 0.7886], ["O", 0.6538, 0.2342, 0.14], ["Hf", 0.5067, 0.8101, 0.8356], ["O", 0.8493, 0.4558, 0.4329], ["O", 0.4232, 0.0209, 0.427], ["Mg", 0.5706, 0.0956, 0.7902], ["O", 0.5342, 0.034, 0.1952], ["O", 0.132, 0.0154, 0.6196], ["O", 0.8649, 0.2644, 0.9546], ["O", 0.9213, 0.7085, 0.914], ["O", 0.2407, 0.8426, 0.5017], ["Mg", 0.4987, 0.9375, 0.5845], ["O", 0.4494, 0.2061, 0.8672], ["Hf", 0.7044, 0.1137, 0.267], ["Mg", 0.446, 0.4012, 0.2261], ["Mg", 0.9676, 0.7564, 0.3443], ["Mg", 0.1995, 0.6525, 0.498], ["O", 0.8859, 0.9804, 0.9137], ["O", 0.8166, 0.7125, 0.7088], ["Hf", 0.5045, 0.6482, 0.5894], ["Mg", 0.0447, 0.9674, 0.8547], ["O", 0.3174, 0.8933, 0.2245], ["Hf", 0.4599, 0.3925, 0.8595], ["O", 0.5489, 0.7954, 0.4752], ["Hf", 0.2415, 0.8574, 0.686], ["O", 0.5855, 0.6581, 0.7904], ["O", 0.7143, 0.0049, 0.4264], ["O", 0.426, 0.2372, 0.2858], ["Hf", 0.496, 0.1768, 0.0602], ["Mg", 0.7834, 0.1121, 0.9605], ["O", 0.4676, 0.8655, 0.007], ["Hf", 0.0148, 0.6634, 0.7497], ["O", 0.1219, 0.5925, 0.8894], ["O", 0.6905, 0.8102, 0.9373], ["Mg", 0.956, 0.3689, 0.5685], ["O", 0.9237, 0.7779, 0.1628], ["O", 0.6086, 0.0652, 0.9671], ["O", 0.3638, 0.5248, 0.9376], ["O", 0.0434, 0.086, 0.1461], ["Mg", 0.1379, 0.5045, 0.2946], ["O", 0.4191, 0.5167, 0.7116], ["O", 0.3108, 0.1466, 0.0938], ["O", 0.3699, 0.5844, 0.4937], ["Mg", 0.0139, 0.1363, 0.6476], ["Mg", 0.7498, 0.6733, 0.2012], ["Hf", 0.7439, 0.6367, 0.889], ["O", 0.1244, 0.6753, 0.3365], ["O", 0.0137, 0.2175, 0.4879], ["O", 0.6046, 0.4567, 0.2855], ["Mg", 0.2007, 0.2757, 0.1628], ["O", 0.9781, 0.7351, 0.5349], ["O", 0.8598, 0.4854, 0.8798], ["O", 0.2806, 0.3372, 0.7559], ["O", 0.5638, 0.1165, 0.606], ["Mg", 0.1672, 0.278, 0.4302]]}, "run_times": ["r²SCAN and HSE06 on the channel's crystal in our DFT code (8 atoms): 279 s on 16 vCPUs (AMD EPYC).", "melt, quench and vibrations of the glass with PET-MAD, 6 runs (113 atoms): 3,678 to 3,972 s each on 4 vCPUs (AMD EPYC).", "r²SCAN relaxation of the glass in our DFT code, 6 runs (113 atoms): 161 to 482 s each on 16 vCPUs (AMD EPYC, Intel Xeon).", "levels of the glass in our DFT code, once with HSE06 and twice with dielectric-dependent PBE0, 6 runs (113 atoms): 420 to 601 s each on 16 vCPUs (AMD EPYC).", "melt and quench of the insulator on the channel with PET-MAD, 10 runs (256 atoms): 572 to 1,459 s each on 16 vCPUs (AMD EPYC, Intel Xeon).", "r²SCAN relaxation of the stack in our DFT code, 10 runs (256 atoms): 349 to 1,620 s each on 16 vCPUs (AMD EPYC)."]}